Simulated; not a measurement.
{"formula": "CuMnO3F", "space_group": "C2/m", "property": "relaxed structure and formation energy", "method": {"name": "r²SCAN+U (U = 3 eV on Cu and 1.7 eV on Mn)", "program": "dft", "known_error": "On oxides, oxysalts and halides of mono- and divalent Cu in our tests, each left out of the fit of its elements' energies, it missed measured formation enthalpies by 0.02 eV per atom on average. Its competing phases and elements may have used one too. Put on one zero, their energies agreed within 0.13 meV per atom in nine of ten, but about one magnetic run in fifty ended in another state."}, "notes": ["A learned potential took the relaxation's first steps, and DFT finished it. No distortion of lower symmetry was looked for, except any that an order of spins or orbitals brings, so the crystal may be unstable against one.", "The hull is built from a list of measured and predicted phases of these elements, in the same method. Most of those were relaxed by a learned potential and then loosely by DFT, which in a few left the potential's cell as it was.", "The energies of the metals with a U, and of O₂, F₂ and Cl₂, each have a shift that is fitted to measured formation enthalpies.", "In our tests on fluorides of Cr and Co, the method favoured the metal's higher valence by about 0.2 eV per metal atom, which bears on the energy above the hull.", "A label such as O1 counts that element's sites, in the structure's order.", "The formation energy is relative to Cu's fitted energy, Mn's fitted energy, O₂'s fitted energy and F₂'s fitted energy.", "Our list of phases has no other structure of this formula, so none was compared.", "r²SCAN+U can choose the wrong magnetic order, or give one to a crystal that really has none."], "caution": "Some of these results are doubtful; see the notes after them.", "structure": {"cell": {"a": 8.726, "b": 5.879, "c": 6.038, "beta": 132.34}, "sites": [["Cu", "4e", 0.25, 0.25, 0], ["Mn", "4i", 0.2237, 0, 0.4762], ["O", "4i", 0.0709, 0, 0.8402], ["O", "8j", 0.2241, 0.2533, 0.6697], ["F", "4i", 0.4935, 0, 0.2122]], "relaxed_in": "r²SCAN+U (U = 3 eV on Cu and 1.7 eV on Mn)", "before_relaxation": {"source": "a calculated one, made by putting other elements into a structure from the Materials Project or the Crystallography Open Database and relaxing it with the learned potential PET-OMat", "space_group": "Imma", "cell": {"a": 6.038, "b": 6.13, "c": 6.549}, "sites": [["Cu", "4c", 0.25, 0.25, 0.25], ["Mn", "4e", 0, 0.25, 0.7228], ["O", "4e", 0, 0.25, 0.4266], ["O", "8g", 0.25, 0.5547, 0.25], ["F", "4e", 0, 0.25, 0.013]]}}, "values": {"formation_energy_eV_per_atom": -1.366, "energy_above_hull_meV_per_atom": 159, "band_gap_eV": 0.0, "states_at_fermi_level_per_eV_per_atom": 0.1, "unenhanced_sommerfeld_coefficient_mJ_per_K2_per_mol_of_atoms": 0.23, "density_g_per_cm3": 5.38, "volume_Å3_per_atom": 9.54, "magnetic_order": "ferromagnetic", "kind_of_order_is_decided_in_this_method": true, "net_moment_μB_per_formula_unit": 3.0, "dimensions_of_bonding": 3, "is_polar": false, "nearest_neighbours_Å": {"Mn–F": 1.84, "Cu–O": 1.85}, "neighbours": {"Cu": "4 O (2 at 1.85 and 2 at 1.87 Å) and 2 F at 2.16 Å [CuO₄F₂ octahedron, uneven bonds, angles 85 to 95°]", "Mn": "1 F at 1.84 Å and 5 O (2 at 1.89, 2 at 1.90 and 1 at 1.91 Å) [MnFO₅ octahedron, angles 78 to 104°]", "O1": "2 Cu at 1.87 Å and 1 Mn at 1.91 Å", "O2": "1 Cu at 1.85 Å and 2 Mn at 1.89 and 1.90 Å", "F": "1 Mn at 1.84 Å and 2 Cu at 2.16 Å"}, "shortest_distances_of_other_pairs_Å": {"Cu–Cu": 2.94, "Mn–Mn": 2.96, "Cu–Mn": 3.35}, "lowest_mixture_of_other_formulas": [{"formula": "MnO2", "space_group": "P4_2/mnm", "share_of_atoms": 0.5, "formation_energy_eV_per_atom": -1.836, "structure_is_from": "the Materials Project"}, {"formula": "Cu2OF2", "space_group": "C2/c", "share_of_atoms": 0.417, "formation_energy_eV_per_atom": -1.458, "structure_is_from": "our own calculations"}, {"formula": "O2", "share_of_atoms": 0.083}], "energy_above_that_mixture_meV_per_atom": 159}, "notes_on_the_results": {"notes": ["The states at the Fermi level are averaged over about 0.1 eV. Its bands overlap so little that this average may be what gives it most of them, so they and the Sommerfeld coefficient are only rough.", "The crystal's relaxation began in space group Imma with 12 atoms in the primitive cell, and didn't keep that symmetry.", "Occupations of the d shells' natural orbitals, out of 1 for each spin, with U = 3 eV on Cu and 1.7 eV on Mn: Cu, majority 0.99 × 3, 0.97, 0.69 and minority 0.99 × 3, 0.98, 0.55; Mn, majority 0.99, 0.98 × 2, 0.51, 0.47 and minority 0.32, 0.29, 0.15, 0.14, 0.08.", "The electrons with a U may settle in several states, and this is the lowest that a search found in this cell.", "It has no gap, as the valence and conduction bands overlap, by at least 0.20 eV.", "The crystal comes out as a metal with its U, which suits insulators: a U favours moments, and an order of charges or orbitals that would open a gap can be missed."]}, "run_times": {"relaxation_and_ground_state": ["r²SCAN+U single point, 24 runs: from 6 s (12 atoms, 72 k-points, spin-polarised) to 31 s (12 atoms, 96 k-points, spin-polarised) on 4 vCPUs, summing to 7.5 min.", "r²SCAN+U single point, 40 runs (spin-polarised): from 9 s (12 atoms, 240 k-points, light settings) to 43 s (24 atoms, 384 k-points) on 16 vCPUs, summing to 13 min.", "r²SCAN+U search for the lowest filling of the orbitals, 3 runs (spin-polarised, light settings): from 29 s (24 atoms, 16 k-points) to 37 s (12 atoms, 3×3×3 k-mesh) on 4 vCPUs, summing to 98 s.", "r²SCAN+U relaxation, 4 runs (spin-polarised): from 13 s (12 atoms, 7×7×7 k-mesh, 7 steps) to 69 s (24 atoms, 180 k-points, 5 steps) on 16 vCPUs (AMD EPYC), summing to 2.2 min.", "r²SCAN+U relaxation (24 atoms, 180 k-points, spin-polarised, 10 steps): 7 s on one H100 GPU.", "r²SCAN+U single point (12 atoms, 6×6×6 k-mesh, spin-polarised, light settings): 3.0 min on 4 vCPUs (AMD EPYC).", "r²SCAN+U single point (12 atoms, 6×6×6 k-mesh, spin-polarised, light settings): 55 s on 16 vCPUs (AMD EPYC).", "r²SCAN+U single point with band energies, 3 runs (12 atoms, 768 k-points, spin-polarised): from 30 s (bands at 10 k-points) to 56 s (bands at 531 k-points) on 16 vCPUs (AMD EPYC), summing to 2.0 min.", "Together these used 5.6 vCPU-hours and 7 s of an H100."]}}